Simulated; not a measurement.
{"series": "A free film of HfO2, 6 layers of cations thick, with 4 in each, at its crystal's own lattice, doped with 1 × (1 Ta for Hf and 1 N for O) in the cell", "what_changes": "the phase and its face", "about": "These values are gathered from the members' own records, and the series may have further members that aren't given here. A pair of members is compared in the methods that have both. The methods disagree on it if two put it in opposite orders, each by more than any stated margin, and it's otherwise too close to tell if one is within that margin. Signs are counted likewise. A percentage is null where the mean size is within the margin. Agreement between methods doesn't show that they're right.", "quantities": [{"quantity": "the segregation energy from the middle to the top layer, in eV for each atom of the first-named dopant", "methods_and_checks": ["Single points, in VASP unless another code is named, on r²SCAN+rVV10 structures that the learned potential PET-MAD searched, at 0 K with static nuclei. One-shot HSE06 is HSE06's energy and levels on r²SCAN+rVV10's orbitals, without self-consistency. Each member is in the lowest form that was found to keep its phase and its dopants' depth, and their sites in those needn't be alike. r²SCAN+rVV10's segregation energies, against 4 estimated from annealed surfaces (Y in ZrO2 and Al2O3, Ca in MgO and Mg in Al2O3): 143% off on average (our mark is 50%), and 3 are too large in size; 4 of 4 have the right sign. This missed our marks. Their trends across dopants, and the solution energies, are unchecked. A search with twice the effort, from another seed, found a lower form, by over 0.05 eV a cell, in 3 of 35 of the dopants' depths that keep their phase. The largest gain was 1.05 eV a cell, or 70% of their mean solution energy."], "members": [{"member": "monoclinic (P2₁/c), (-111)", "r²SCAN+rVV10": -0.433, "r²SCAN": -0.446, "PBEsol": -0.427, "LDA": -0.438, "one-shot HSE06": -0.457}, {"member": "monoclinic (P2₁/c), (001)", "note": "Its record lists doubts.", "r²SCAN+rVV10": -0.651, "r²SCAN": -0.656, "PBEsol": -0.626, "LDA": -0.643, "one-shot HSE06": -0.67}, {"member": "polar orthorhombic (Pca2₁), (001), with 2 × (OH⁻ added on the polarisation's positive face and H⁺ added on its negative one)", "note": "Its record lists doubts. Its top is the polarisation's negative face.", "r²SCAN+rVV10": -1.164, "r²SCAN": -1.195, "PBEsol": -1.048, "LDA": -1.019, "one-shot HSE06": -1.101}, {"member": "polar orthorhombic (Pca2₁), (100)", "note": "Its record lists doubts.", "r²SCAN+rVV10": -0.753, "r²SCAN": -0.72, "PBEsol": -0.704, "LDA": -0.761, "one-shot HSE06": -0.672}, {"member": "tetragonal (P4₂/nmc), (101)", "note": "Its record lists doubts.", "r²SCAN+rVV10": -0.319, "r²SCAN": -0.396, "PBEsol": -0.403, "LDA": -0.381, "one-shot HSE06": -0.494}], "agreement": {"margin": 0.03, "all methods": {"on_each_member's_sign": {"agree": 5, "disagree": 0}, "on_each_pair's_order": {"agree": 8, "disagree": 1, "too_close_to_tell": 1}}, "r²SCAN against r²SCAN+rVV10": {"on_each_member's_sign": {"agree": 5, "disagree": 0}, "on_each_pair's_order": {"agree": 10, "disagree": 0}, "mean_difference": -0.0186, "mean_absolute_difference_as_percent_of_the_mean_size": 4.8, "mean_absolute_difference_in_changes_between_members_as_percent_of_their_mean_size": 12.2}, "PBEsol against r²SCAN+rVV10": {"on_each_member's_sign": {"agree": 5, "disagree": 0}, "on_each_pair's_order": {"agree": 9, "disagree": 0, "too_close_to_tell": 1}, "mean_difference": 0.0224, "mean_absolute_difference_as_percent_of_the_mean_size": 8.4, "mean_absolute_difference_in_changes_between_members_as_percent_of_their_mean_size": 22.0}, "LDA against r²SCAN+rVV10": {"on_each_member's_sign": {"agree": 5, "disagree": 0}, "on_each_pair's_order": {"agree": 10, "disagree": 0}, "mean_difference": 0.0156, "mean_absolute_difference_as_percent_of_the_mean_size": 6.9, "mean_absolute_difference_in_changes_between_members_as_percent_of_their_mean_size": 21.4}, "one-shot HSE06 against r²SCAN+rVV10": {"on_each_member's_sign": {"agree": 5, "disagree": 0}, "on_each_pair's_order": {"agree": 8, "disagree": 1, "too_close_to_tell": 1}, "mean_difference": -0.0148, "mean_absolute_difference_as_percent_of_the_mean_size": 10.9, "mean_absolute_difference_in_changes_between_members_as_percent_of_their_mean_size": 29.8}}}, {"quantity": "the segregation energy from the middle to the second layer, in eV for each atom of the first-named dopant", "methods_and_checks": ["Single points, in VASP unless another code is named, on r²SCAN+rVV10 structures that the learned potential PET-MAD searched, at 0 K with static nuclei. One-shot HSE06 is HSE06's energy and levels on r²SCAN+rVV10's orbitals, without self-consistency. Each member is in the lowest form that was found to keep its phase and its dopants' depth, and their sites in those needn't be alike. r²SCAN+rVV10's segregation energies, against 4 estimated from annealed surfaces (Y in ZrO2 and Al2O3, Ca in MgO and Mg in Al2O3): 143% off on average (our mark is 50%), and 3 are too large in size; 4 of 4 have the right sign. This missed our marks. Their trends across dopants, and the solution energies, are unchecked. A search with twice the effort, from another seed, found a lower form, by over 0.05 eV a cell, in 3 of 35 of the dopants' depths that keep their phase. The largest gain was 1.05 eV a cell, or 70% of their mean solution energy."], "members": [{"member": "monoclinic (P2₁/c), (-111)", "r²SCAN+rVV10": -0.215, "r²SCAN": -0.219, "PBEsol": -0.214, "LDA": -0.231, "one-shot HSE06": -0.238}, {"member": "monoclinic (P2₁/c), (001)", "note": "Its record lists doubts.", "r²SCAN+rVV10": -0.115, "r²SCAN": -0.121, "PBEsol": -0.105, "LDA": -0.102, "one-shot HSE06": -0.13}, {"member": "polar orthorhombic (Pca2₁), (100)", "note": "Its record lists doubts.", "r²SCAN+rVV10": -0.201, "r²SCAN": -0.183, "PBEsol": -0.187, "LDA": -0.21, "one-shot HSE06": -0.163}, {"member": "tetragonal (P4₂/nmc), (101)", "note": "Its record lists doubts.", "r²SCAN+rVV10": -0.094, "r²SCAN": -0.096, "PBEsol": -0.119, "LDA": -0.14, "one-shot HSE06": -0.129}], "agreement": {"margin": 0.03, "all methods": {"on_each_member's_sign": {"agree": 4, "disagree": 0}, "on_each_pair's_order": {"agree": 4, "disagree": 0, "too_close_to_tell": 2}}, "r²SCAN against r²SCAN+rVV10": {"on_each_member's_sign": {"agree": 4, "disagree": 0}, "on_each_pair's_order": {"agree": 4, "disagree": 0, "too_close_to_tell": 2}, "mean_difference": 0.0015, "mean_absolute_difference_as_percent_of_the_mean_size": 4.8, "mean_absolute_difference_in_changes_between_members_as_percent_of_their_mean_size": 16.5}, "PBEsol against r²SCAN+rVV10": {"on_each_member's_sign": {"agree": 4, "disagree": 0}, "on_each_pair's_order": {"agree": 4, "disagree": 0, "too_close_to_tell": 2}, "mean_difference": 0.0, "mean_absolute_difference_as_percent_of_the_mean_size": 8.0, "mean_absolute_difference_in_changes_between_members_as_percent_of_their_mean_size": 28.1}, "LDA against r²SCAN+rVV10": {"on_each_member's_sign": {"agree": 4, "disagree": 0}, "on_each_pair's_order": {"agree": 4, "disagree": 0, "too_close_to_tell": 2}, "mean_difference": -0.0145, "mean_absolute_difference_as_percent_of_the_mean_size": 13.4, "mean_absolute_difference_in_changes_between_members_as_percent_of_their_mean_size": 41.0}, "one-shot HSE06 against r²SCAN+rVV10": {"on_each_member's_sign": {"agree": 4, "disagree": 0}, "on_each_pair's_order": {"agree": 4, "disagree": 0, "too_close_to_tell": 2}, "mean_difference": -0.00875, "mean_absolute_difference_as_percent_of_the_mean_size": 17.8, "mean_absolute_difference_in_changes_between_members_as_percent_of_their_mean_size": 50.6}}}, {"quantity": "the segregation energy from the second to the top layer, in eV for each atom of the first-named dopant", "methods_and_checks": ["Single points, in VASP unless another code is named, on r²SCAN+rVV10 structures that the learned potential PET-MAD searched, at 0 K with static nuclei. One-shot HSE06 is HSE06's energy and levels on r²SCAN+rVV10's orbitals, without self-consistency. Each member is in the lowest form that was found to keep its phase and its dopants' depth, and their sites in those needn't be alike. r²SCAN+rVV10's segregation energies, against 4 estimated from annealed surfaces (Y in ZrO2 and Al2O3, Ca in MgO and Mg in Al2O3): 143% off on average (our mark is 50%), and 3 are too large in size; 4 of 4 have the right sign. This missed our marks. Their trends across dopants, and the solution energies, are unchecked. A search with twice the effort, from another seed, found a lower form, by over 0.05 eV a cell, in 3 of 35 of the dopants' depths that keep their phase. The largest gain was 1.05 eV a cell, or 70% of their mean solution energy."], "members": [{"member": "monoclinic (P2₁/c), (-111)", "r²SCAN+rVV10": -0.218, "r²SCAN": -0.227, "PBEsol": -0.214, "LDA": -0.207, "one-shot HSE06": -0.219}, {"member": "monoclinic (P2₁/c), (001)", "note": "Its record lists doubts.", "r²SCAN+rVV10": -0.536, "r²SCAN": -0.536, "PBEsol": -0.521, "LDA": -0.541, "one-shot HSE06": -0.54}, {"member": "polar orthorhombic (Pca2₁), (100)", "note": "Its record lists doubts.", "r²SCAN+rVV10": -0.552, "r²SCAN": -0.537, "PBEsol": -0.517, "LDA": -0.552, "one-shot HSE06": -0.509}, {"member": "tetragonal (P4₂/nmc), (101)", "note": "Its record lists doubts.", "r²SCAN+rVV10": -0.224, "r²SCAN": -0.3, "PBEsol": -0.284, "LDA": -0.241, "one-shot HSE06": -0.365}], "agreement": {"margin": 0.03, "all methods": {"on_each_member's_sign": {"agree": 4, "disagree": 0}, "on_each_pair's_order": {"agree": 4, "disagree": 0, "too_close_to_tell": 2}}, "r²SCAN against r²SCAN+rVV10": {"on_each_member's_sign": {"agree": 4, "disagree": 0}, "on_each_pair's_order": {"agree": 4, "disagree": 0, "too_close_to_tell": 2}, "mean_difference": -0.0175, "mean_absolute_difference_as_percent_of_the_mean_size": 6.5, "mean_absolute_difference_in_changes_between_members_as_percent_of_their_mean_size": 21.5}, "PBEsol against r²SCAN+rVV10": {"on_each_member's_sign": {"agree": 4, "disagree": 0}, "on_each_pair's_order": {"agree": 4, "disagree": 0, "too_close_to_tell": 2}, "mean_difference": -0.0015, "mean_absolute_difference_as_percent_of_the_mean_size": 7.5, "mean_absolute_difference_in_changes_between_members_as_percent_of_their_mean_size": 22.5}, "LDA against r²SCAN+rVV10": {"on_each_member's_sign": {"agree": 4, "disagree": 0}, "on_each_pair's_order": {"agree": 4, "disagree": 0, "too_close_to_tell": 2}, "mean_difference": -0.00275, "mean_absolute_difference_as_percent_of_the_mean_size": 2.2, "mean_absolute_difference_in_changes_between_members_as_percent_of_their_mean_size": 6.8}, "one-shot HSE06 against r²SCAN+rVV10": {"on_each_member's_sign": {"agree": 4, "disagree": 0}, "on_each_pair's_order": {"agree": 4, "disagree": 0, "too_close_to_tell": 2}, "mean_difference": -0.0257, "mean_absolute_difference_as_percent_of_the_mean_size": 12.4, "mean_absolute_difference_in_changes_between_members_as_percent_of_their_mean_size": 42.2}}}, {"quantity": "the solution energy in the middle, against the dopants' and the host's own compounds, in eV for each atom of the first-named dopant", "methods_and_checks": ["Single points, in VASP unless another code is named, on r²SCAN+rVV10 structures that the learned potential PET-MAD searched, at 0 K with static nuclei. One-shot HSE06 is HSE06's energy and levels on r²SCAN+rVV10's orbitals, without self-consistency. Each member is in the lowest form that was found to keep its phase and its dopants' depth, and their sites in those needn't be alike. r²SCAN+rVV10's segregation energies, against 4 estimated from annealed surfaces (Y in ZrO2 and Al2O3, Ca in MgO and Mg in Al2O3): 143% off on average (our mark is 50%), and 3 are too large in size; 4 of 4 have the right sign. This missed our marks. Their trends across dopants, and the solution energies, are unchecked. A search with twice the effort, from another seed, found a lower form, by over 0.05 eV a cell, in 3 of 35 of the dopants' depths that keep their phase. The largest gain was 1.05 eV a cell, or 70% of their mean solution energy."], "members": [{"member": "monoclinic (P2₁/c), (-111)", "r²SCAN+rVV10": 0.522, "r²SCAN": 0.497, "PBEsol": 0.506, "LDA": 0.547, "one-shot HSE06": 0.523}, {"member": "monoclinic (P2₁/c), (001)", "note": "Its record lists doubts.", "r²SCAN+rVV10": 0.548, "r²SCAN": 0.536, "PBEsol": 0.541, "LDA": 0.572, "one-shot HSE06": 0.57}, {"member": "polar orthorhombic (Pca2₁), (001), with 2 × (OH⁻ added on the polarisation's positive face and H⁺ added on its negative one)", "note": "Its record lists doubts. Its top is the polarisation's negative face.", "r²SCAN+rVV10": 0.525, "r²SCAN": 0.507, "PBEsol": 0.518, "LDA": 0.558, "one-shot HSE06": 0.528}, {"member": "polar orthorhombic (Pca2₁), (100)", "note": "Its record lists doubts.", "r²SCAN+rVV10": 0.572, "r²SCAN": 0.511, "PBEsol": 0.58, "LDA": 0.682, "one-shot HSE06": 0.492}, {"member": "tetragonal (P4₂/nmc), (101)", "note": "Its record lists doubts.", "r²SCAN+rVV10": 0.658, "r²SCAN": 0.622, "PBEsol": 0.665, "LDA": 0.746, "one-shot HSE06": 0.663}], "agreement": {"margin": 0.03, "all methods": {"on_each_member's_sign": {"agree": 5, "disagree": 0}, "on_each_pair's_order": {"agree": 4, "disagree": 3, "too_close_to_tell": 3}}, "r²SCAN against r²SCAN+rVV10": {"on_each_member's_sign": {"agree": 5, "disagree": 0}, "on_each_pair's_order": {"agree": 4, "disagree": 0, "too_close_to_tell": 6}, "mean_difference": -0.0304, "mean_absolute_difference_as_percent_of_the_mean_size": 5.4, "mean_absolute_difference_in_changes_between_members_as_percent_of_their_mean_size": 36.4}, "PBEsol against r²SCAN+rVV10": {"on_each_member's_sign": {"agree": 5, "disagree": 0}, "on_each_pair's_order": {"agree": 6, "disagree": 0, "too_close_to_tell": 4}, "mean_difference": -0.003, "mean_absolute_difference_as_percent_of_the_mean_size": 1.6, "mean_absolute_difference_in_changes_between_members_as_percent_of_their_mean_size": 19.4}, "LDA against r²SCAN+rVV10": {"on_each_member's_sign": {"agree": 5, "disagree": 0}, "on_each_pair's_order": {"agree": 6, "disagree": 0, "too_close_to_tell": 4}, "mean_difference": 0.056, "mean_absolute_difference_as_percent_of_the_mean_size": 9.9, "mean_absolute_difference_in_changes_between_members_as_percent_of_their_mean_size": 73.7}, "one-shot HSE06 against r²SCAN+rVV10": {"on_each_member's_sign": {"agree": 5, "disagree": 0}, "on_each_pair's_order": {"agree": 4, "disagree": 2, "too_close_to_tell": 4}, "mean_difference": -0.0098, "mean_absolute_difference_as_percent_of_the_mean_size": 3.9, "mean_absolute_difference_in_changes_between_members_as_percent_of_their_mean_size": 65.2}}}, {"quantity": "the solution energy in the top layer, against the dopants' and the host's own compounds, in eV for each atom of the first-named dopant", "methods_and_checks": ["Single points, in VASP unless another code is named, on r²SCAN+rVV10 structures that the learned potential PET-MAD searched, at 0 K with static nuclei. One-shot HSE06 is HSE06's energy and levels on r²SCAN+rVV10's orbitals, without self-consistency. Each member is in the lowest form that was found to keep its phase and its dopants' depth, and their sites in those needn't be alike. r²SCAN+rVV10's segregation energies, against 4 estimated from annealed surfaces (Y in ZrO2 and Al2O3, Ca in MgO and Mg in Al2O3): 143% off on average (our mark is 50%), and 3 are too large in size; 4 of 4 have the right sign. This missed our marks. Their trends across dopants, and the solution energies, are unchecked. A search with twice the effort, from another seed, found a lower form, by over 0.05 eV a cell, in 3 of 35 of the dopants' depths that keep their phase. The largest gain was 1.05 eV a cell, or 70% of their mean solution energy."], "members": [{"member": "monoclinic (P2₁/c), (-111)", "r²SCAN+rVV10": 0.088, "r²SCAN": 0.051, "PBEsol": 0.078, "LDA": 0.109, "one-shot HSE06": 0.065}, {"member": "monoclinic (P2₁/c), (001)", "note": "Its record lists doubts.", "r²SCAN+rVV10": -0.103, "r²SCAN": -0.12, "PBEsol": -0.085, "LDA": -0.071, "one-shot HSE06": -0.1}, {"member": "polar orthorhombic (Pca2₁), (001), with 2 × (OH⁻ added on the polarisation's positive face and H⁺ added on its negative one)", "note": "Its record lists doubts. Its top is the polarisation's negative face.", "r²SCAN+rVV10": -0.639, "r²SCAN": -0.688, "PBEsol": -0.53, "LDA": -0.461, "one-shot HSE06": -0.573}, {"member": "polar orthorhombic (Pca2₁), (100)", "note": "Its record lists doubts.", "r²SCAN+rVV10": -0.18, "r²SCAN": -0.209, "PBEsol": -0.124, "LDA": -0.08, "one-shot HSE06": -0.18}, {"member": "tetragonal (P4₂/nmc), (101)", "note": "Its record lists doubts.", "r²SCAN+rVV10": 0.339, "r²SCAN": 0.226, "PBEsol": 0.262, "LDA": 0.365, "one-shot HSE06": 0.169}], "agreement": {"margin": 0.03, "all methods": {"on_each_member's_sign": {"agree": 5, "disagree": 0}, "on_each_pair's_order": {"agree": 9, "disagree": 0, "too_close_to_tell": 1}}, "r²SCAN against r²SCAN+rVV10": {"on_each_member's_sign": {"agree": 5, "disagree": 0}, "on_each_pair's_order": {"agree": 10, "disagree": 0}, "mean_difference": -0.049, "mean_absolute_difference_as_percent_of_the_mean_size": 18.2, "mean_absolute_difference_in_changes_between_members_as_percent_of_their_mean_size": 9.5}, "PBEsol against r²SCAN+rVV10": {"on_each_member's_sign": {"agree": 5, "disagree": 0}, "on_each_pair's_order": {"agree": 10, "disagree": 0}, "mean_difference": 0.0192, "mean_absolute_difference_as_percent_of_the_mean_size": 20.0, "mean_absolute_difference_in_changes_between_members_as_percent_of_their_mean_size": 19.7}, "LDA against r²SCAN+rVV10": {"on_each_member's_sign": {"agree": 5, "disagree": 0}, "on_each_pair's_order": {"agree": 9, "disagree": 0, "too_close_to_tell": 1}, "mean_difference": 0.0714, "mean_absolute_difference_as_percent_of_the_mean_size": 26.5, "mean_absolute_difference_in_changes_between_members_as_percent_of_their_mean_size": 17.4}, "one-shot HSE06 against r²SCAN+rVV10": {"on_each_member's_sign": {"agree": 5, "disagree": 0}, "on_each_pair's_order": {"agree": 10, "disagree": 0}, "mean_difference": -0.0248, "mean_absolute_difference_as_percent_of_the_mean_size": 19.4, "mean_absolute_difference_in_changes_between_members_as_percent_of_their_mean_size": 22.4}}}, {"quantity": "the change in the top's vacuum level over the bottom's, with the dopants in the top layer, in eV", "methods_and_checks": [{"for": ["monoclinic (P2₁/c), (-111)", "monoclinic (P2₁/c), (001)", "polar orthorhombic (Pca2₁), (100)", "tetragonal (P4₂/nmc), (101)"], "about": "Single points, in VASP unless another code is named, on r²SCAN+rVV10 structures that the learned potential PET-MAD searched, at 0 K with static nuclei. One-shot HSE06 is HSE06's energy and levels on r²SCAN+rVV10's orbitals, without self-consistency. Each member is in the lowest form that was found to keep its phase and its dopants' depth, and their sites in those needn't be alike. It hasn't been checked against measurements. A search with twice the effort, from another seed, found a lower form, by over 0.05 eV a cell, in 3 of 35 of the dopants' depths that keep their phase. The largest gain was 1.05 eV a cell, or 70% of their mean solution energy. A doped film often has several nearly tied forms, and which is lowest can change the vacuum's step by 1 eV, or as much as its whole size."}, {"for": ["polar orthorhombic (Pca2₁), (001), with 2 × (OH⁻ added on the polarisation's positive face and H⁺ added on its negative one)"], "about": "Single points, in VASP unless another code is named, on r²SCAN+rVV10 structures that the learned potential PET-MAD searched, at 0 K with static nuclei. One-shot HSE06 is HSE06's energy and levels on r²SCAN+rVV10's orbitals, without self-consistency. Each member is in the lowest form that was found to keep its phase and its dopants' depth, and their sites in those needn't be alike. It hasn't been checked against measurements. A search with twice the effort, from another seed, found a lower form, by over 0.05 eV a cell, in 3 of 35 of the dopants' depths that keep their phase. The largest gain was 1.05 eV a cell, or 70% of their mean solution energy. With hydrogen on the faces, the levels depend on which of several nearly tied arrangements is lowest. In 33 of our first 94 watered films with several forms, those within 0.1 eV of each other differed by over 0.5 eV in the vacuum's step, and by up to 1.9 eV, or 30% of an ionisation energy. A doped film often has several nearly tied forms, and which is lowest can change the vacuum's step by 1 eV, or as much as its whole size."}], "members": [{"member": "monoclinic (P2₁/c), (-111)", "r²SCAN+rVV10": -0.28, "r²SCAN": -0.28, "PBEsol": -0.25, "LDA": -0.25}, {"member": "monoclinic (P2₁/c), (001)", "note": "Its record lists doubts. "}, {"member": "polar orthorhombic (Pca2₁), (001), with 2 × (OH⁻ added on the polarisation's positive face and H⁺ added on its negative one)", "note": "Its record lists doubts. Its top is the polarisation's negative face.", "r²SCAN+rVV10": 1.15, "r²SCAN": 1.16, "PBEsol": 1.12, "LDA": 1.14}, {"member": "polar orthorhombic (Pca2₁), (100)", "note": "Its record lists doubts.", "r²SCAN+rVV10": -0.26, "r²SCAN": -0.26, "PBEsol": -0.25, "LDA": -0.24}, {"member": "tetragonal (P4₂/nmc), (101)", "note": "Its record lists doubts.", "r²SCAN+rVV10": 0.07, "r²SCAN": 0.08, "PBEsol": 0.06, "LDA": 0.06}]}]}